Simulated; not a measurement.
{"film": "amorphous In–Ga–Sn oxide (In:Ga:Sn = 1:1:1)", "defect": "one added H", "series": "Added H atoms in amorphous In–Ga–Sn oxide (In:Ga:Sn = 1:1:1), from site to site", "method": "Plane-wave PAW DFT in our DFT code, at the one k-point (¼, ¼, ¼) and at the film's own fixed lattice. r²SCAN found the structures, with the middle of a smooth cutoff at 330 eV in the searches and then at 540 eV. HSE06, DD-PBE0 and HISS are single points at those structures, at 510 eV. DD-PBE0 has 1/ε∞ = 0.269 of exact exchange, by the film's calculated ε∞, and HISS is a double range-separated hybrid. An even number of electrons was relaxed without spin, and then tested for a lower magnetic state in r²SCAN, but in the hybrids only at saddles with a narrow gap. \"HSE06, relaxed\" is no single point, but has each structure converged again in HSE06. At each charge DFT relaxed starting structures about the site, and for a full shell that stayed there a learned potential proposed more. The lowest form at the site was taken, which needn't be the lowest in the cell. Where hops were searched, it then settled, step by step, into any lower minimum that it reaches with its electrons kept, either over less than 0.2 eV or, if that minimum is no hop away, by a way no higher than its lowest hop. Values are for the settled form unless they say otherwise. H was searched throughout one sphere, of radius 3.5 Å about an O, so its forms lie at different places. At +1 it's a hydroxyl. At −1 it was searched as H⁻ on metal, and separately as a hydroxyl beside two electrons that metals trap within 4.2 Å of the H, and a level takes the lower of those in each method unless it says otherwise. That second search mostly began by drawing two metals together as the O between them made way, or by making room for a lone pair on any Sn, Sb or Ge. It had no learned potential, hops or settling, so how fast its form arises is unknown, and charge 0 wasn't started from it. A hop moves an O or H by over 1.5 Å to another site, or changes what an H is bonded to. It keeps any trapped electrons at every minimum and saddle on its way, and in r²SCAN has a barrier back of at least 0.15 eV. Its barrier is r²SCAN's highest saddle over the start, with no zero-point energy or correction for images. Where it has several, those within 0.1 eV of that one were tested too, and some lower ones, as where its prefactor is large. Its rate adds the waiting time over any of them that lengthens the wait by a quarter or more in some method. An untested one may still be the slowest. A rate is along that one way, and counts no time in any minimum but the start. A hop's end may fall further. A single hop may be undone, so these aren't the activation energies of diffusion. Climbing-image nudged elastic bands (NEBs) ran towards the likeliest neighbouring minima. A saddle was sought at each hump, and any that converged was relaxed down both sides, until saddles, or NEBs with no hump, joined the two ends, or a few rounds had run. The lowest hops found are given, with each sort of end in turn. Rates are from harmonic transition-state theory with quantum modes and no thermal expansion, times Skodje and Truhlar's tunnelling factor for a parabolic barrier. A prefactor is one saddle's rate divided by exp(−barrier/kT), so it includes the zero-point energy, which the barrier leaves out. Every method's rate has r²SCAN's prefactor, in which any other mode within 15 cm⁻¹ of zero counts as 15. The modes are the whole cell's, at the lower cutoff. Structures and charges are r²SCAN's. A metal counts as bonded to O and to H within 2.65 and 2.45 Å for In, 2.35 and 2.2 Å for Ga and 2.6 and 2.35 Å for Sn. A bond to O is broken or made if it passes that by 0.15 Å on both sides. Coordinates are in Å from the O, the vacant site, the H or the middle of two H.", "film's_making": "The film is modelled by 6 cubic and periodic cells of 152 atoms, with no surface and no hydrogen of their own. They're fully oxidised (In at +3, Ga at +3, Sn at +4), so no cation dopes them, and they have no carriers. A learned potential cooled each from a melt, at 30 K/ps from 1,900 to 700 K, at no pressure. Its cations began mixed at random, and cells so small can't show whether they would separate. r²SCAN relaxed the cells to zero pressure, though a cube keeps a shear stress, mostly of 1 to 2 GPa, and aged them: it put a vacancy (neutral, and +2) or a proton at each O, or a hydride beside each metal atom, relaxed, undid that and relaxed again, and kept forms that were over 0.04 eV lower with no O–O or metal–metal bond. A wider search can still find lower ones. A sputtered or ALD film isn't made so, and its structure may differ.", "known_errors": "A random sample of defects was repeated, across some tens of amorphous oxides of In or Sn with various other cations. At the same structures, 55 r²SCAN barriers differed in VASP by 0.04 eV (root mean square; 5% of their mean). Against the RPA at the same structures, 227 barriers differed by 14% of their mean in r²SCAN, 8% in HSE06, 7% in DD-PBE0 and 18% in HISS (root mean squares). On average r²SCAN's were 7% lower, and HISS's 7% higher. The following tests are of the same methods in amorphous In–Ga–Zn oxides, and not in this film. At 34 sites r²SCAN's search was repeated with twice the effort and another seed. Of their 50 lowest barriers, 37 stayed within 0.05 eV. The rest moved by a median of 24%, and three several-fold, mostly as the defect began in another form. At the full cutoff and with opposite finite differences, 12 hops' r²SCAN prefactors moved by 0.08 of a decade (root mean square; 20%), but the harmonic approximation itself wasn't tested. Converged again in cells eight times as large, in r²SCAN at the lower cutoff, 61 barriers moved by 0.10 eV (root mean square; 12% of their mean), and most where the defect rearranges the film widely. Nine more had saddles whose filled level lay over r²SCAN's conduction edge or within 0.3 eV of it, and at least four of those ionised. Even with their electrons kept at the defect, the nine fell by 25% on average (17% in HSE06 at those structures), and two by over 75%. ", "lab_check": "Nothing that this method gives for defects in this film has been checked against measurements. Against six measured amorphous oxides with Sn or Mg, HSE06's gaps were on average 31% too narrow, and HISS's and DD-PBE0's 12 and 15% off (root mean squares). What follows is of the same method in oxides of In, Ga and Zn alone. We found no measurement of single hops in a film, or of H⁻'s, so only H⁺'s long-range diffusion was tested. For H⁺ in crystalline In₂O₃, HSE06's diffusivity at 450 °C was 6 times the measured one, within our bar of 30 times, but its activation energy was 44% (0.21 eV) too high, which misses our bar of 25%. In amorphous InGaZnO₄, HSE06's diffusivity (a geometric mean of eight cells) was off from four measured ones by a factor of 12 (from the logarithms' root mean square), within the bar of 30, being about 12 times too low at 100 °C and 19 times too high at 400. Its activation energy was 54% (0.44 eV) over the slope through those four, which misses the bar of 25%, and the other methods' were 46 to 68% over. The search was widened after the first comparison, in which HSE06 had a factor of 14 and 61%. The four are from one study, by way of a later paper's figure, of films rich in H whose ratio we took to be 1:1:1, and don't lie on one line: deuterium's slope up to 200 °C is 0.89 eV, and H's from 300 °C is 1.29. In crystalline ZnO, where we set no bar as measured slopes disagree, HSE06's diffusivity at 300 °C was about 85 times two measured ones, which traps may lower. Models of films' anneals and transistors' drift that were built on like calculations have missed their tests against measurements.", "cell": {"atoms": "In19 Ga19 Sn19 O95", "side_Å": 12.55, "film's_density_g/cm³": 6.24}, "site": "cell 2, site 73, an O that was chosen at random, apart from its cell's others", "charges": [{"charge": "+1", "start": {"hydrogen_is": "a hydroxyl", "hydrogen": [{"nearest_O_Å": 0.972, "next_O_Å": 2.47, "between_those_O_Å": 2.67, "nearest_O's_metals": "Ga at 2.12 Å (5 O), In at 2.28 Å (5 O), In at 2.28 Å (6 O)", "Bader_charge_e": 0.57}]}, "search": "15 relaxations at neighbouring places, 46 NEBs and 55 saddles, after pooling with another search in this cell", "hops": [{"hop": "the proton moves to another O", "saddles_on_the_way": 1, "H_moves_Å": [1.53], "film's_change": {"furthest_move": "O by 0.33 Å"}, "saddle": {"its_unstable_mode_moves_most": "H", "hydrogen": [{"nearest_O_Å": 1.157, "next_O_Å": 1.3, "between_those_O_Å": 2.36, "nearest_O's_metals": "Ga at 1.86 Å (4 O), In at 2.18 Å (5 O), In at 2.28 Å (6 O)", "Bader_charge_e": 0.61}], "atoms_within_3.5_Å_of_the_moving_H_xyz": "H 0.00 0.00 0.00; O -0.35 -1.10 -0.02; O -0.10 1.17 0.57; In -0.13 -0.53 2.08; Ga -2.09 -1.08 -0.67; In -1.17 2.00 -1.15; O 0.14 1.01 -2.48; O 1.82 -1.45 1.79; O -2.76 0.54 -1.12; Ga 0.77 2.35 1.92; In 0.19 -2.86 -1.37; O 1.24 0.84 2.92; O 3.02 0.71 -1.18; O -1.56 -1.97 -2.22; Ga 1.88 1.57 -2.42", "imaginary_wavenumber_cm⁻¹": 894}, "end": {"hydrogen_is": "a hydroxyl", "hydrogen": [{"nearest_O_Å": 0.981, "next_O_Å": 2.12, "between_those_O_Å": 2.62, "nearest_O's_metals": "Ga at 1.91 Å (4 O), In at 2.23 Å (5 O), In at 2.28 Å (6 O)", "Bader_charge_e": 0.62}]}, "end_over_the_start_eV": {"r²SCAN": 0.46, "HSE06": 0.38, "DD-PBE0": 0.37, "HISS": 0.3, "HSE06, relaxed": 0.4}, "barrier_eV": {"r²SCAN": 0.67, "HSE06": 0.65, "DD-PBE0": 0.66, "HISS": 0.7, "HSE06, relaxed": 0.67}, "barrier's_range_across_methods": {"eV": 0.05, "percent_of_their_mean": 8}, "repeats": [{"method": "Exact exchange with RPA correlation in our DFT code, on r²SCAN's orbitals, with a screening cutoff of 200 eV and at the same k-point and structures. The program warns of so coarse a mesh, but in one InGaZnO₄ cell a 2×2×2 one moved a level and two barriers by under 0.01 eV (about 1% of a barrier).", "barrier_eV": 0.72}], "zero-point_change_eV": -0.11, "rates": {"100 °C": {"prefactor_THz": 490.0, "log10_of_the_rate_per_second": {"r²SCAN": 5.7, "HSE06": 5.9, "DD-PBE0": 5.8, "HISS": 5.2, "HSE06, relaxed": 5.7}, "range_in_decades": 0.7, "H's_rate_over_D's": 4.3}, "250 °C": {"prefactor_THz": 150.0, "log10_of_the_rate_per_second": {"r²SCAN": 7.7, "HSE06": 7.9, "DD-PBE0": 7.8, "HISS": 7.4, "HSE06, relaxed": 7.8}, "range_in_decades": 0.5, "H's_rate_over_D's": 2.9}, "400 °C": {"prefactor_THz": 83.0, "log10_of_the_rate_per_second": {"r²SCAN": 8.9, "HSE06": 9.1, "DD-PBE0": 9.0, "HISS": 8.7, "HSE06, relaxed": 8.9}, "range_in_decades": 0.4, "H's_rate_over_D's": 2.4}}}, {"hop": "the proton moves to another O", "saddles_on_the_way": 4, "H_moves_Å": [5.04], "film's_change": {"furthest_move": "In by 1.20 Å", "move_over_0.5_Å": "1 In, 3 O and 1 Sn", "bonds_broken": "2 In–O and 1 Sn–O", "bonds_made": "2 In–O, 1 Ga–O and 1 Sn–O"}, "saddle": {"its_unstable_mode_moves_most": "H", "hydrogen": [{"nearest_O_Å": 0.967, "next_O_Å": 2.39, "between_those_O_Å": 2.94, "nearest_O's_metals": "Sn at 2.03 Å (6 O), Sn at 2.07 Å (5 O)", "Bader_charge_e": 0.61}], "atoms_within_3.5_Å_of_the_moving_H_xyz": "H 0.00 0.00 0.00; O -0.43 0.41 0.76; O 2.11 0.92 -0.63; Sn -0.58 2.42 0.52; O -0.29 0.08 -2.57; Sn -0.73 -0.82 2.39; O 1.22 -1.41 1.89; In 2.59 -0.95 0.21; Ga 0.36 -1.63 -2.41; O -2.93 -0.52 -0.07; O 1.98 -1.76 -1.58; O -0.26 2.82 -1.47; O -2.54 1.96 -0.37; In 1.39 1.49 -2.54; O -1.15 -2.58 1.73; O 1.39 2.92 0.89; O -0.82 -2.84 -1.72", "imaginary_wavenumber_cm⁻¹": 381}, "end": {"hydrogen_is": "a hydroxyl", "hydrogen": [{"nearest_O_Å": 1.031, "next_O_Å": 1.52, "between_those_O_Å": 2.52, "nearest_O's_metals": "Sn at 2.05 Å (6 O), Sn at 2.08 Å (5 O)", "Bader_charge_e": 0.64}]}, "end_over_the_start_eV": {"r²SCAN": 0.74, "HSE06": 0.8, "DD-PBE0": 0.83, "HISS": 1.05, "HSE06, relaxed": 0.82}, "barrier_eV": {"r²SCAN": 1.07, "HSE06": 1.08, "DD-PBE0": 1.1, "HISS": 1.25, "HSE06, relaxed": 1.11}, "barrier's_range_across_methods": {"eV": 0.18, "percent_of_their_mean": 16}, "zero-point_change_eV": -0.05, "rates": {"100 °C": {"prefactor_THz": 33.0, "log10_of_the_rate_per_second": {"r²SCAN": -1.0, "HSE06": -1.1, "DD-PBE0": -1.3, "HISS": -3.4, "HSE06, relaxed": -1.5}, "range_in_decades": 2.4, "H's_rate_over_D's": 1.6}, "250 °C": {"prefactor_THz": 26.0, "log10_of_the_rate_per_second": {"r²SCAN": 3.1, "HSE06": 3.0, "DD-PBE0": 2.8, "HISS": 1.4, "HSE06, relaxed": 2.7}, "range_in_decades": 1.7, "H's_rate_over_D's": 1.4}, "400 °C": {"prefactor_THz": 23.0, "log10_of_the_rate_per_second": {"r²SCAN": 5.3, "HSE06": 5.3, "DD-PBE0": 5.1, "HISS": 4.0, "HSE06, relaxed": 5.0}, "range_in_decades": 1.3, "H's_rate_over_D's": 1.4}}}, {"hop": "the proton moves to another O", "saddles_on_the_way": 1, "H_moves_Å": [1.64], "film's_change": {"furthest_move": "O by 0.48 Å", "bonds_made": "1 In–O"}, "saddle": {"its_unstable_mode_moves_most": "H", "hydrogen": [{"nearest_O_Å": 1.201, "next_O_Å": 1.34, "between_those_O_Å": 2.45, "nearest_O's_metals": "Ga at 1.87 Å (4 O), In at 2.18 Å (6 O), In at 2.54 Å (6 O)", "Bader_charge_e": 0.6}], "atoms_within_3.5_Å_of_the_moving_H_xyz": "H 0.00 0.00 0.00; O -0.09 0.06 -1.20; O -0.41 0.42 1.20; In -1.70 1.27 -0.38; Ga 1.57 0.80 -1.64; O -0.89 -2.18 0.73; O 2.72 -0.04 -0.42; In -0.50 -1.30 2.54; Ga 0.40 1.56 2.62; O -0.73 2.99 0.33; Ga -2.53 -1.88 0.04; O 1.84 2.44 -0.96; O -3.21 -0.25 -0.37; In -0.82 -1.66 -2.92; O 1.77 2.44 1.76", "imaginary_wavenumber_cm⁻¹": 1211}, "end": {"hydrogen_is": "a hydroxyl", "hydrogen": [{"nearest_O_Å": 0.992, "next_O_Å": 1.93, "between_those_O_Å": 2.82, "nearest_O's_metals": "Ga at 1.92 Å (4 O), In at 2.26 Å (6 O), In at 2.47 Å (6 O)", "Bader_charge_e": 0.62}]}, "end_over_the_start_eV": {"r²SCAN": 0.61, "HSE06": 0.54, "DD-PBE0": 0.53, "HISS": 0.47, "HSE06, relaxed": 0.55}, "barrier_eV": {"r²SCAN": 1.12, "HSE06": 1.09, "DD-PBE0": 1.1, "HISS": 1.13, "HSE06, relaxed": 1.09}, "barrier's_range_across_methods": {"eV": 0.03, "percent_of_their_mean": 3}, "zero-point_change_eV": -0.1, "rates": {"100 °C": {"prefactor_THz": 130.0, "log10_of_the_rate_per_second": {"r²SCAN": -1.1, "HSE06": -0.7, "DD-PBE0": -0.8, "HISS": -1.1, "HSE06, relaxed": -0.7}, "range_in_decades": 0.5, "H's_rate_over_D's": 6.9}, "250 °C": {"prefactor_THz": 27.0, "log10_of_the_rate_per_second": {"r²SCAN": 2.6, "HSE06": 2.9, "DD-PBE0": 2.8, "HISS": 2.6, "HSE06, relaxed": 2.9}, "range_in_decades": 0.3, "H's_rate_over_D's": 3.5}, "400 °C": {"prefactor_THz": 13.0, "log10_of_the_rate_per_second": {"r²SCAN": 4.7, "HSE06": 4.9, "DD-PBE0": 4.9, "HISS": 4.7, "HSE06, relaxed": 4.9}, "range_in_decades": 0.3, "H's_rate_over_D's": 2.6}}}, {"hop": "the proton moves to another O", "saddles_on_the_way": 3, "H_moves_Å": [2.96], "film's_change": {"furthest_move": "In by 0.99 Å", "move_over_0.5_Å": "1 In, 3 O and 1 Sn", "bonds_broken": "3 In–O and 1 Sn–O", "bonds_made": "2 In–O, 1 Ga–O and 1 Sn–O"}, "saddle": {"its_unstable_mode_moves_most": "H", "hydrogen": [{"nearest_O_Å": 1.176, "next_O_Å": 1.42, "between_those_O_Å": 2.58, "nearest_O's_metals": "Ga at 1.96 Å (4 O), Sn at 2.13 Å (6 O), In at 2.43 Å (6 O)", "Bader_charge_e": 0.62}], "atoms_within_3.5_Å_of_the_moving_H_xyz": "H 0.00 0.00 0.00; O 0.93 -0.06 -0.71; O -1.15 0.40 0.74; Ga 0.23 1.01 -2.20; O -1.48 0.42 -2.28; In 2.12 1.88 0.16; Ga -0.69 1.59 2.31; O 0.63 2.55 -1.35; In -1.59 -1.28 2.13; O 0.64 2.53 1.43; In -2.68 1.10 -0.70; O -2.19 -2.17 0.41; O 0.29 -2.25 2.13; Sn 2.75 -1.12 -0.98; O -0.29 0.03 3.24; O 3.41 0.31 0.39; O -1.91 2.92 0.03", "imaginary_wavenumber_cm⁻¹": 1067}, "end": {"hydrogen_is": "a hydroxyl", "hydrogen": [{"nearest_O_Å": 1.043, "next_O_Å": 1.51, "between_those_O_Å": 2.54, "nearest_O's_metals": "Ga at 1.91 Å (4 O), Sn at 2.03 Å (6 O)", "Bader_charge_e": 0.64}]}, "end_over_the_start_eV": {"r²SCAN": 0.47, "HSE06": 0.42, "DD-PBE0": 0.43, "HISS": 0.5, "HSE06, relaxed": 0.44}, "barrier_eV": {"r²SCAN": 1.17, "HSE06": 1.27, "DD-PBE0": 1.32, "HISS": 1.59, "HSE06, relaxed": 1.29}, "barrier's_range_across_methods": {"eV": 0.42, "percent_of_their_mean": 32}, "zero-point_change_eV": -0.18, "rates": {"100 °C": {"prefactor_THz": 2700.0, "log10_of_the_rate_per_second": {"r²SCAN": -0.3, "HSE06": -1.7, "DD-PBE0": -2.4, "HISS": -6.1, "HSE06, relaxed": -2.0}, "range_in_decades": 5.7, "H's_rate_over_D's": 6.1}, "250 °C": {"prefactor_THz": 460.0, "log10_of_the_rate_per_second": {"r²SCAN": 3.4, "HSE06": 2.4, "DD-PBE0": 2.0, "HISS": -0.7, "HSE06, relaxed": 2.2}, "range_in_decades": 4.1, "H's_rate_over_D's": 3.4}, "400 °C": {"prefactor_THz": 190.0, "log10_of_the_rate_per_second": {"r²SCAN": 5.5, "HSE06": 4.8, "DD-PBE0": 4.4, "HISS": 2.4, "HSE06, relaxed": 4.6}, "range_in_decades": 3.2, "H's_rate_over_D's": 2.6}}}]}, {"charge": "−1", "start": {"hydrogen_is": "H on metal", "hydrogen": [{"nearest_O_Å": 2.468, "its_metals": "Sn at 1.71 Å (4 O), Sn at 2.07 Å (5 O)", "Bader_charge_e": -0.37}]}, "search": "41 relaxations at neighbouring places, 27 NEBs and 38 saddles", "ionising": "It can give electrons to the conduction band, as it becomes a hydroxyl. In r²SCAN the lowest such way found has its top 1.62 eV over the start. That is only an upper bound, and has no rate, since the band lies well over its true edge at this k-point.", "hops": [{"hop": "from H on metal to a hydroxyl", "saddles_on_the_way": 1, "H_moves_Å": [2.0], "film's_change": {"furthest_move": "Ga by 1.01 Å", "move_over_0.5_Å": "1 Ga and 1 Sn", "bonds_broken": "1 Ga–O and 1 Sn–O", "bonds_made": "1 Ga–O"}, "saddle": {"its_unstable_mode_moves_most": "H", "hydrogen": [{"nearest_O_Å": 1.517, "its_metals": "Sn at 1.84 Å (4 O), Sn at 2.29 Å (5 O)", "Bader_charge_e": -0.02}], "atoms_within_3.5_Å_of_the_moving_H_xyz": "H 0.00 0.00 0.00; O -1.06 -0.18 1.07; Sn 1.28 0.37 -1.26; Sn -0.23 -2.09 0.91; O 1.18 -1.15 2.07; O 0.11 1.92 -1.87; Ga -0.44 0.87 2.57; O 2.05 2.32 0.06; O -1.47 -2.75 -0.61; O 2.86 -1.61 -0.23; O 1.39 -0.36 -3.13", "imaginary_wavenumber_cm⁻¹": 678}, "end": {"hydrogen_is": "a hydroxyl", "hydrogen": [{"nearest_O_Å": 0.969, "next_O_Å": 2.67, "between_those_O_Å": 2.7, "nearest_O's_metals": "Sn at 2.13 Å (5 O), In at 2.27 Å (6 O)", "Bader_charge_e": 0.56}], "trapped_electrons": {"of_the_highest_filled_level": "Sn with 3 O has 23% (and gains 0.99 e), Sn with 5 O has 5% (and gains 0.19 e)", "closest_of_those_metals": "Sn–Sn at 3.14 Å, against 4.01 in the perfect film"}}, "end_over_the_start_eV": {"r²SCAN": -1.16, "HSE06": -1.24, "DD-PBE0": -1.24, "HISS": -1.24, "HSE06, relaxed": -1.22}, "barrier_eV": {"r²SCAN": 0.4, "HSE06": 0.42, "DD-PBE0": 0.45, "HISS": 0.57, "HSE06, relaxed": 0.45}, "barrier's_range_across_methods": {"eV": 0.17, "percent_of_their_mean": 37}, "repeats": [{"method": "Exact exchange with RPA correlation in our DFT code, on r²SCAN's orbitals, with a screening cutoff of 200 eV and at the same k-point and structures. The program warns of so coarse a mesh, but in one InGaZnO₄ cell a 2×2×2 one moved a level and two barriers by under 0.01 eV (about 1% of a barrier).", "barrier_eV": 0.48}], "zero-point_change_eV": -0.07, "rates": {"100 °C": {"prefactor_THz": 57.0, "log10_of_the_rate_per_second": {"r²SCAN": 8.3, "HSE06": 8.0, "DD-PBE0": 7.7, "HISS": 6.0, "HSE06, relaxed": 7.7}, "range_in_decades": 2.3, "H's_rate_over_D's": 2.0}, "250 °C": {"prefactor_THz": 33.0, "log10_of_the_rate_per_second": {"r²SCAN": 9.6, "HSE06": 9.4, "DD-PBE0": 9.2, "HISS": 8.0, "HSE06, relaxed": 9.2}, "range_in_decades": 1.6, "H's_rate_over_D's": 1.7}, "400 °C": {"prefactor_THz": 25.0, "log10_of_the_rate_per_second": {"r²SCAN": 10.4, "HSE06": 10.2, "DD-PBE0": 10.1, "HISS": 9.1, "HSE06, relaxed": 10.0}, "range_in_decades": 1.3, "H's_rate_over_D's": 1.5}}}, {"hop": "H moves among the metals", "saddles_on_the_way": 3, "at_the_highest": "a rearrangement on the way", "H_moves_Å": [1.52], "film's_change": {"furthest_move": "O by 1.57 Å", "move_over_0.5_Å": "7 O, 3 In and 2 Sn", "bonds_broken": "6 In–O, 1 Ga–O and 3 Sn–O", "bonds_made": "4 In–O and 3 Sn–O"}, "saddle": {"its_unstable_mode_moves_most": "In", "hydrogen": [{"nearest_O_Å": 2.407, "its_metals": "Sn at 1.72 Å (4 O)", "Bader_charge_e": -0.33}], "moving_O's_metals": "Sn at 1.99 Å (6 O), Sn at 2.01 Å (6 O)", "atoms_within_3.5_Å_of_the_moving_O_xyz": "O 0.00 0.00 0.00; Sn 1.19 0.80 -1.37; Sn 0.76 -1.84 0.26; O -1.17 1.62 -1.79; O 2.01 -1.29 -1.29; Sn -2.42 0.15 -1.44; O -1.58 0.61 2.26; O -2.83 -1.03 0.03; O -0.51 -2.40 1.80; O -1.07 -0.88 -2.71; O 2.18 -1.40 1.65; O 2.95 1.08 -0.37; In -0.29 2.14 2.32; O -0.41 -3.09 -0.85; O 1.67 1.54 2.35; Ga -1.32 -1.11 2.80; O 1.18 2.81 -1.68", "imaginary_wavenumber_cm⁻¹": 48}, "end": {"hydrogen_is": "H on metal", "hydrogen": [{"nearest_O_Å": 2.469, "its_metals": "Sn at 1.72 Å (4 O)", "Bader_charge_e": -0.35}]}, "end_over_the_start_eV": {"r²SCAN": 0.68, "HSE06": 0.64, "DD-PBE0": 0.65, "HISS": 0.67, "HSE06, relaxed": 0.66}, "barrier_eV": {"r²SCAN": 0.89, "HSE06": 0.92, "DD-PBE0": 0.94, "HISS": 1.1, "HSE06, relaxed": 0.94}, "barrier's_range_across_methods": {"eV": 0.21, "percent_of_their_mean": 22}, "zero-point_change_eV": -0.05, "rates": {"100 °C": {"prefactor_THz": 430.0, "log10_of_the_rate_per_second": {"r²SCAN": 2.7, "HSE06": 2.2, "DD-PBE0": 1.9, "HISS": -0.2, "HSE06, relaxed": 2.0}, "range_in_decades": 2.9, "H's_rate_over_D's": 1.0}, "250 °C": {"prefactor_THz": 400.0, "log10_of_the_rate_per_second": {"r²SCAN": 6.1, "HSE06": 5.8, "DD-PBE0": 5.5, "HISS": 4.0, "HSE06, relaxed": 5.6}, "range_in_decades": 2.1, "H's_rate_over_D's": 1.0}, "400 °C": {"prefactor_THz": 400.0, "log10_of_the_rate_per_second": {"r²SCAN": 8.0, "HSE06": 7.7, "DD-PBE0": 7.5, "HISS": 6.4, "HSE06, relaxed": 7.6}, "range_in_decades": 1.6, "H's_rate_over_D's": 1.0}}}], "notes": ["The search also has a saddle that r²SCAN converged from a structure to which HSE06 had carried a higher one."]}], "note_on_the_runs": "A run of rough relaxations has up to four, with the time of all and the steps of the longest.", "run_times": ["rough r²SCAN relaxations of a search, in our DFT code, 15 runs (153 atoms): 243 to 935 s each on 4 vCPUs (AMD EPYC, Intel Xeon).", "rough r²SCAN bands, with their saddles and descents, in our DFT code, 73 runs (153 atoms): 257 to 4,995 s each on 4 vCPUs (AMD EPYC, AMD EPYC 9755, Intel Xeon).", "r²SCAN saddle search and single point, in our DFT code, 9 runs (153 atoms): 206 to 292 s each on 8 vCPUs (AMD EPYC, Intel Xeon).", "a rough r²SCAN saddle and its descents, in our DFT code, 2 runs (153 atoms): 223 to 648 s each on 4 vCPUs (AMD EPYC, Intel Xeon).", "single points in HSE06, DD-PBE0, HISS, with the search for lower states, in our DFT code, 12 runs (153 atoms): 36 to 52 s each on one H100.", "HSE06 saddle search and single point, in our DFT code, 7 runs (153 atoms): 28 to 58 s each on one H100.", "r²SCAN relaxation and single point, in our DFT code, 6 runs (153 atoms): 152 to 232 s each on 8 vCPUs (AMD EPYC, Intel Xeon).", "HSE06 relaxation and single point, in our DFT code, 6 runs (153 atoms): 21 to 33 s each on one H100.", "the whole cell's rough r²SCAN force constants, by finite differences, in our DFT code, 8 runs (153 atoms): 139 to 176 s each on one H100.", "single point with r²SCAN, then the RPA, in our DFT code, 4 runs (153 atoms): 74 to 85 s each on one H100."]}